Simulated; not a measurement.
{"formula": "Cs3TlV2O8", "space_group": "P-3m1", "property": "refractive index and optical absorption", "method": {"name": "r²SCAN by independent particles, moved to HSE06's gap, without excitons, local fields, phonons or spin–orbit coupling", "program": "dft", "known_error": "In our tests on 54 crystals with direct gaps over 1.2 eV, it missed the refractive index measured below the gap by 3% on average, while Abbe numbers were about a quarter too high, and absorption near the edge was often only half the measured."}, "notes": ["If p, d or f levels of Tl form a band edge, spin–orbit coupling mixes them, which can brighten a weak or forbidden transition, though not one that parity forbids, and can shrink the spread between polarisations.", "The onsets share the error of HSE06's gap. In our tests on 25 oxides of early transition metals to which it gave 2 to 4 eV, HSE06 missed the measured gap, mostly an edge of absorption, by 0.4 eV on average, and was usually too wide.", "The remaining notes are on the crystal's structure and ground state.", "In a chromate or an alkali metal's vanadate, the gap in r²SCAN can be too wide, as four were by 15 to 23% in our tests."], "structure": {"cell": {"a": 6.071, "c": 8.265}, "sites": [["Cs", "1a", 0, 0, 0], ["Cs", "2d", "1/3", "2/3", 0.2746], ["Tl", "1b", 0, 0, 0.5], ["V", "2d", "1/3", "2/3", 0.7199], ["O", "2d", "1/3", "2/3", 0.9202], ["O", "6i", 0.1763, 0.8237, 0.6555]], "relaxed_in": "r²SCAN", "starting_structure": "a calculated one from the Alexandria database"}, "values": {"refractive_index_at_long_wavelengths": 1.91, "electronic_permittivity": 3.64, "refractive_index_at_589_nm": 1.96, "refractive_index_at_589_nm_by_polarisation": {"across c": 1.95, "along c": 1.96}, "birefringence_at_long_wavelengths": 0.012, "birefringence_at_589_nm": 0.012, "abbe_number": 27, "onset_of_direct_absorption_at_1_per_μm_eV": 4.06, "onset_above_band_gap_eV": 0.09, "onset_of_direct_absorption_at_10_per_μm_eV": 5.05, "direct_absorption_at_589_nm_per_μm": 0, "efficiency_of_an_ideal_solar_cell_0.5_μm_thick_by_direct_absorption_percent": 0.0}, "ground_state": {"method": "r²SCAN", "program": "dft", "energy_above_hull_meV_per_atom": 22, "magnetic_order": "none"}, "notes_on_the_results": {"notes": ["Every transition is moved up by 1.06 eV, which makes the least direct gap 4.00 eV, as in HSE06. The band gap in HSE06 is 3.98 eV, and without phonons nothing is absorbed between the two.", "The transition across r²SCAN's least direct gap, at M, is forbidden or nearly so: its Kane energy 2|p|²/m is under 0.01 eV. The first transition at that point whose mean Kane energy is 1 eV or more lies 1.51 eV higher.", "Some polarisation reaches 1 per μm at 4.04 eV, and at 4.13 eV all of them do, a spread of 0.09 eV. By axis, it is first reached at 4.13 eV across c and 4.04 eV along c.", "Up to 11 eV, the mean ε₂, smoothed by 0.1 eV, has 5 peaks, of which the lowest in energy and the most prominent are 0.28 at 4.3 eV, 5.1 at 5.9 eV, 11 at 7.4 eV and 3.1 at 9.0 eV."]}, "run_times": {"this_property": ["HSE06 single point with band energies (14 atoms, 36 k-points, bands at 4 k-points): 39 s on 16 vCPUs (Intel Xeon).", "r²SCAN single point with independent-particle optics (14 atoms, 100 k-points, 119 bands, k·p interpolation between the k-points): 56 s on 4 vCPUs (Intel Xeon).", "r²SCAN single point with independent-particle optics (14 atoms, 100 k-points, 1 k-point for the optics, 36 empty bands): 18 s on 4 vCPUs (Intel Xeon).", "Together these used 15 vCPU-minutes."]}}